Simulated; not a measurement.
{"formula": "BaYbCdSb2", "space_group": "Cmc2_1", "property": "orbital make-up of the electronic states", "method": {"name": "r²SCAN+rVV10, with Löwdin's projections of the states", "program": "our DFT code", "known_error": "In our tests on 61 crystals, our DFT code and VASP agreed within 0.05 eV on a centre and 1 point on a share nine times in ten, but another choice of orbitals often changes a share by 10 to 60% of itself, and typically moves a centre by 0.1 eV, or by 0.3 for an early metal's d and 0.7 for a metal's p."}, "notes": ["Our DFT code projects the states on free atoms' orbitals, made orthogonal by Löwdin's method, and our own script averages over energy, so counts and shares are approximate.", "A shell's centre is the mean energy of the middle 80% of its filled states, over all its element's atoms, and its marks are the means around their 10% and 90% points. Its count includes its share of the bonds, so a formally empty shell has one too.", "In our tests against measurement (in arXiv:1505.05245 and arXiv:2007.11150), r²SCAN put the d states of Zn and Cd 1.6 to 3.2 eV too high.", "Energies are from the Fermi level, and states are counted down to −12 eV, or −17 for Ba 5p, Yb 5d, Cd 4d, Sb 5s and Sb 5p. A shell may have gaps between its marks, so its centre is a mean and needn't be a level. Weight in a distant band can pull a mark far out, and the centre too.", "Densities of states are of both spins, and are converged to about 5%, except beside narrow peaks and in dips. Those at the Fermi level are averaged over about 0.1 eV, so beside a steep edge they take in its tail.", "The rest of the states lies in shells that aren't named, such as most elements' outer s, or in no orbital, as between the atoms. Most metals' empty p shells aren't projected on, so their neighbours' counts and shares take in part of that weight.", "The empty d shell of Ba is projected on for the shares, and not for the counts.", "The d shells of Ba and Yb are wide enough to take in part of the neighbours' states, so their weight in the filled states and at the Fermi level can be too high.", "These states are calculated without spin–orbit coupling, which would split Ba 5p, Sb 5p and Yb 4f.", "The remaining notes are on the crystal's structure and ground state.", "r²SCAN binds trivalent Yb too weakly, by about 0.6 eV for each Yb atom beyond its usual error, and divalent YbCl₂ by 0.4, in our tests against measurement."], "caution": "Some of these results are doubtful; see the notes after them.", "structure": {"cell": {"a": 4.71, "b": 18.678, "c": 7.322}, "sites": [["Ba", "4a", 0, 0.1974, 0], ["Yb", "4a", 0, 0.0194, 0.302], ["Cd", "4a", 0, 0.4055, 0.1324], ["Sb", "4a", 0, 0.165, 0.5118], ["Sb", "4a", 0, 0.4418, 0.5235]], "relaxed_in": "r²SCAN+rVV10", "starting_structure": "a calculated one from the Materials Project"}, "values": {"filled_shells": {"Ba 5p": {"electrons_per_atom": 6.0, "centre_eV": -14.39, "lower_mark_eV": -14.5, "upper_mark_eV": -14.1}, "Yb 5d": {"electrons_per_atom": 1.9, "centre_eV": null, "lower_mark_eV": null, "upper_mark_eV": -1.5}, "Yb 4f": {"electrons_per_atom": 13.9, "centre_eV": -0.17, "lower_mark_eV": -0.2, "upper_mark_eV": -0.1}, "Cd 4d": {"electrons_per_atom": 10.0, "centre_eV": -9.66, "lower_mark_eV": -10.3, "upper_mark_eV": -9.0}, "Sb 5s": {"electrons_per_atom": 1.6, "centre_eV": -9.57, "lower_mark_eV": -10.4, "upper_mark_eV": -7.1}, "Sb 5p": {"electrons_per_atom": 4.4, "centre_eV": -2.57, "lower_mark_eV": -4.6, "upper_mark_eV": -1.5}}, "states_at_the_fermi_level_per_eV_per_atom": 0.26, "mean_states_per_eV_per_atom_in_ranges_from_the_fermi_level": {"−1.5 to 0 eV": 1.97, "−0.3 to 0 eV": 9.33, "0 to 0.3 eV": 0.062, "0 to 1.5 eV": 0.46}, "shares_at_the_fermi_level_percent": {"Yb 4f": 96, "Sb 5p": 2, "Ba 5d": 1, "Yb 5d": 1, "the rest": 1}, "states_at_the_fermi_level_per_eV_per_atom_of_its_element": {"Ba 5d": 0.014, "Yb 5d": 0.012, "Yb 4f": 1.26, "Cd 4d": 0.0, "Sb 5s": 0.0, "Sb 5p": 0.011}}, "ground_state": {"method": "r²SCAN+rVV10", "program": "our DFT code", "energy_above_hull_meV_per_atom": 0, "magnetic_order": "none"}, "notes_on_the_results": {"notes": ["Part of Yb 5d lies far down, among the s bands, which pull its lower mark down to −10.0 eV, and can pull its centre too, which comes out at −4.19 eV, so neither is given as a value.", "Averaged over about 0.1 eV, the curve that gives the ranges' means has 1.566 at its own Fermi level, so the figures at the Fermi level depend much on how the states are smeared and sampled.", "Within 1.5 eV of the Fermi level the density of states, per eV and atom and averaged over about 0.1 eV, is highest (13.72) at −0.15 eV. It stays above half of that from −0.28 to −0.08 eV. Unaveraged, it is under 0.002, as in a gap or a very light band, from about −0.81 to −0.36 eV.", "The remaining notes are on the crystal's structure and ground state.", "r²SCAN puts ytterbium's filled 4f states too high, which often closes a gap. In that functional the crystal's electrons nearly fill whole bands, so the real one may well be a semiconductor.", "Spin–orbit coupling takes the ground state's density of states at the Fermi level from 0.26 to 3.45 per eV per atom. So large a change may come from a sharp peak, and is then unreliable."]}, "run_times": {"this_property": ["Our DFT code, r²SCAN+rVV10 single point with density of states, 2 runs (10 atoms, 320 k-points, 2,025-point k-mesh for the density of states): 2.4 to 3.1 min each on 16 vCPUs (AMD EPYC).", "Of these, the runs added for the analysis of the shells (methods run: r²SCAN+rVV10) used 50 vCPU-minutes.", "Of these, the runs added for the analysis of the Fermi level (methods run: r²SCAN+rVV10) used 38 vCPU-minutes.", "A calculation may also rest on runs that weren't added for it."]}}